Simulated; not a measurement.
{"formula": "VSb3(PO4)6", "space_group": "P1", "property": "magnetic ordering temperature, exchange couplings and magnons", "method": {"name": "r²SCAN+U (U = 1 eV on V) fit to collinear orders' energies, with a classical Monte Carlo", "program": "The DFT code and UppASD 6.0.2", "known_error": "On oxides and fluorides with a U it was mostly too low, and came within a quarter of the measured ordering temperature for 7 of 9 in our first test but only 1 of 11 in a second, where it gave 0.1 to 2 times the measured one, and it was far too high for a ferromagnetic iodide."}, "notes": ["These values belong to the calculated collinear order, which may well not be the real one, and another order would have others.", "The couplings are from the energies of collinear orders, with the relaxed crystal held. 14 runs were made, in cells of up to 68 atoms. The k-meshes have 12 points.", "The model leaves out anisotropy, which can hold a collinear order against a small gain.", "The Curie–Weiss temperature is much rougher than an ordering temperature, and can have the wrong sign where couplings compete.", "A coupling's neighbours are the number of such pairs that an atom of its first site has, on average.", "With the same couplings, quantum spins S would have mean-field and Curie–Weiss temperatures (S + 1)/S times as large as these classical ones.", "With a U the couplings and magnons may still be too strong. Classical spins order too low, which can hide that in the temperature.", "The values leave out spin–orbit coupling.", "The remaining notes are on the crystal's structure and ground state.", "In our tests on oxides, the gap in r²SCAN with a U missed measured ones by 0.5 eV on average, and was about as often too wide as too narrow.", "r²SCAN+U can choose the wrong magnetic order, or give one to a crystal that really has none.", "With a U, an order of the d orbitals can distort a crystal far more than it really does."], "caution": "Some of these results are doubtful; see the notes after them.", "structure": {"cell": {"a": 8.294, "b": 8.297, "c": 8.869, "alpha": 117.85, "beta": 90.01, "gamma": 119.97}, "sites": [["V", "1a", 0, 0, 0], ["Sb", "1a", 0.207, 0.4169, 0.6265], ["Sb", "1a", 0.5064, 0.0146, 0.5234], ["Sb", "1a", 0.7136, 0.4292, 0.1452], ["P", "1a", 0.1026, 0.5003, 0.3243], ["P", "1a", 0.3151, 0.2146, 0.8228], ["P", "1a", 0.3944, 0.2181, 0.3231], ["P", "1a", 0.6065, 0.9228, 0.8233], ["P", "1a", 0.8215, 0.9262, 0.3225], ["P", "1a", 0.8972, 0.5049, 0.8224], ["O", "1a", 0.0174, 0.0939, 0.4777], ["O", "1a", 0.033, 0.4225, 0.7749], ["O", "1a", 0.0559, 0.3007, 0.1537], ["O", "1a", 0.0747, 0.4617, 0.4807], ["O", "1a", 0.1182, 0.1014, 0.8429], ["O", "1a", 0.2429, 0.0915, 0.15], ["O", "1a", 0.3156, 0.6946, 0.3733], ["O", "1a", 0.3365, 0.0354, 0.6746], ["O", "1a", 0.3484, 0.3841, 0.7747], ["O", "1a", 0.3763, 0.0557, 0.3737], ["O", "1a", 0.3811, 0.4014, 0.4774], ["O", "1a", 0.3889, 0.7389, 0.7761], ["O", "1a", 0.4806, 0.3534, 0.9989], ["O", "1a", 0.6022, 0.342, 0.3103], ["O", "1a", 0.6365, 0.9748, 0.6745], ["O", "1a", 0.6433, 0.1258, 0.9992], ["O", "1a", 0.6765, 0.9942, 0.3726], ["O", "1a", 0.6967, 0.3352, 0.6737], ["O", "1a", 0.7372, 0.7055, 0.3097], ["O", "1a", 0.7399, 0.859, 0.8425], ["O", "1a", 0.8481, 0.9055, 0.1501], ["O", "1a", 0.8699, 0.5141, 0.9981], ["O", "1a", 0.9664, 0.5717, 0.3103], ["O", "1a", 0.9825, 0.7221, 0.8435]], "relaxed_in": "r²SCAN+U (U = 1 eV on V)", "starting_structure": "a calculated one from the Alexandria database"}, "values": {"curie_temperature_K": null, "mean_field_temperature_K": null, "curie_weiss_temperature_K": -0.35, "model_keeps_the_order": false, "magnon_bandwidth_meV": null, "mean_spins_with_what_they_induce_μB": {"V": 2.0}, "chief_couplings": [{"pair": "V–V", "distance_Å": 8.3, "neighbours": 6, "J_meV": -0.01}, {"pair": "V–V", "distance_Å": 8.87, "neighbours": 4, "J_meV": -0.01}]}, "ground_state": {"method": "r²SCAN+U", "program": "dft", "energy_above_hull_meV_per_atom": 0, "magnetic_order": "ferromagnetic", "kind_of_order_is_decided_in_this_method": false}, "notes_on_the_results": {"notes": ["They are fitted to E = −Σ J e·e over pairs of unit vectors, so a positive J favours parallel spins. There are 6 couplings, out to 8.9 Å, which take in those of longer bonds. Of the couplings, 1 is too small to tell from none, and taken as none. The fit misses the energies by 0.00 meV per spin, where those energies span 0.08 meV per spin. One of the orders lies 0.08 meV per spin below the calculated order.", "All of one atom's couplings add up to: V −0.09 meV.", "Cooled in UppASD, the model ends in another collinear order, 0.08 meV per spin below this order. In that state the V–V pairs at 8.30 Å that are parallel in this order have a mean cosine of −0.33, and the V–V pairs at 8.87 Å that are parallel in this order have a mean cosine of −1.00.", "In a classical Monte Carlo (UppASD) the cooled state orders at 0.17 K, against 0.26 K in mean field. Since that state isn't the collinear order that was calculated, neither of its temperatures is given as a value. In one direction the order has next to no stiffness, so the Monte Carlo's figure depends much on the shape of the sample that was simulated, and isn't given as a value.", "The remaining notes are on the crystal's structure and ground state.", "The crystal's structure is within 0.1 Å of space group R3.", "The crystal's relaxation began in space group R3 with 34 atoms in the primitive cell, and didn't keep that symmetry.", "The magnetic order is undecided, since the lowest states are too close to rank with confidence. The spins lie 8.3 Å or more apart and hardly couple, so they would be paramagnetic at all but the lowest temperatures."]}, "run_times": {"this_property": ["r²SCAN+U single point, 14 runs (68 atoms, 12 k-points, spin-polarised): 28 to 63 s each on 16 vCPUs (AMD EPYC), summing to 9.9 min.", "UppASD, classical Heisenberg Monte Carlo temperature scan with the model's ground state (1 spin and 5 couplings per cell, supercells of some thousands of spins): 21 s on 16 vCPUs (AMD EPYC).", "Together these used 2.7 vCPU-hours."]}}